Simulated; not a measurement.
{"formula": "Ba5Ni", "space_group": "Cm", "property": "magnetic ground state among collinear orders", "method": {"name": "r²SCAN", "program": "dft", "known_error": "On metals with no moment on V to Ni or in an f shell in our tests, it told rightly whether a magnet has a net moment or is an antiferromagnet in 4 of 7, gave moments to 7 of 18 that have no magnetic order, and made weak magnets' moments several times too large. Its competing phases and elements may have used one too. Put on one zero, their energies agreed within 0.13 meV per atom in nine of ten, but about one magnetic run in fifty ended in another state."}, "notes": ["The moments are spins alone, and a site's is that within a sphere whose radius is about 0.4 of its atom's shortest bond.", "A label such as Ba1 counts that element's sites, in the structure's order.", "The polarisation is averaged over about 0.1 eV.", "r²SCAN can give a metal moments that are too large, or that the real one lacks, and can choose the wrong order."], "caution": "Some of these results are doubtful; see the notes after them.", "structure": {"cell": {"a": 14.93, "b": 4.188, "c": 10.494, "beta": 104.07}, "sites": [["Ba", "2a", 0, 0, 0], ["Ba", "2a", 0.0984, 0, 0.4115], ["Ba", "2a", 0.2955, 0, 0.2195], ["Ba", "2a", 0.3948, 0, 0.6018], ["Ba", "2a", 0.7059, 0, 0.7853], ["Ni", "2a", 0.753, 0, 0.4794]], "relaxed_in": "r²SCAN", "starting_structure": "a calculated one from the Alexandria database"}, "values": {"magnetic_order": "ferrimagnetic", "kind_of_order_is_decided_in_this_method": true, "net_moment_μB_per_formula_unit": 0.01, "magnetisation_T": 0.0, "site_moments_μB": {"Ba1": 0.1, "Ba3": -0.04, "Ni": -0.03}, "spin_polarisation_at_fermi_level_percent": 1, "list_of_orders": [{"order": "weak moments", "energy_meV_per_magnetic_atom": 0}, {"order": "no moments", "energy_meV_per_magnetic_atom": 109}]}, "ground_state": {"method": "r²SCAN", "program": "dft", "energy_above_hull_meV_per_atom": 86}, "notes_on_the_results": {"notes": ["By their coarse meshes of k-points, the list's energies can be several meV off.", "The sites' moments are largely cancelled by an opposed spin that is spread over the other atoms and between them.", "This is the lowest state found from seven collinear starts. The list's distances and energies, per magnetic atom, are from rougher runs with fewer k-points, on the structure relaxed from parallel spins. With the two compared states relaxed and with the full k-points, the best other state whose large spins aren't parallel, which has no moments, lies 97 meV per magnetic atom higher. The atoms that count as magnetic here are 1/5 of the Ba."]}}